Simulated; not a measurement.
{"formula": "UPdGe", "space_group": "Pnma", "property": "orbital make-up of the electronic states", "method": {"name": "r²SCAN, with Löwdin's projections of the states", "program": "our DFT code", "known_error": "In our tests on 61 crystals, our DFT code and VASP agreed within 0.05 eV on a centre and 1 point on a share nine times in ten, but another choice of orbitals often changes a share by 10 to 60% of itself, and typically moves a centre by 0.1 eV, or by 0.3 for an early metal's d and 0.7 for a metal's p."}, "notes": ["Our DFT code projects the states on free atoms' orbitals, made orthogonal by Löwdin's method, and our own script averages over energy, so counts and shares are approximate.", "A shell's centre is the mean energy of the middle 80% of its filled states, over all its element's atoms, and its marks are the means around their 10% and 90% points. Its count includes its share of the bonds, so a formally empty shell has one too.", "Energies are from the Fermi level, and states are counted down to −12 eV, or −17 for U 6d, Ge 4s and Ge 4p. A shell may have gaps between its marks, so its centre is a mean and needn't be a level. Weight in a distant band can pull a mark far out, and the centre too.", "In reality the 5f states of U are much changed by spin–orbit coupling and by correlation, which are left out, so their figures are only a rough guide.", "Densities of states are of both spins, and are converged to about 5%, except beside narrow peaks and in dips. Those at the Fermi level are averaged over about 0.1 eV, so beside a steep edge they take in its tail.", "The rest of the states lies in shells that aren't named, such as most elements' outer s, or in no orbital, as between the atoms. Most metals' empty p shells aren't projected on, so their neighbours' counts and shares take in part of that weight.", "The d shell of U is wide enough to take in part of the neighbours' states, so its weight in the filled states and at the Fermi level can be too high.", "The remaining notes are on the crystal's structure and ground state.", "A partly filled 5f shell has several states in r²SCAN, and a calculation can end in one that is up to 0.1 eV per atom above the lowest, with another gap and another ranking of the magnetic orders. In our tests, r²SCAN's volumes for metals with moments on uranium ran from 4% too small to 7% too large.", "DFT can miss strong correlation in the 5f bands of uranium, so the real states at the Fermi level may be quite different.", "r²SCAN can give a metal moments that are too large, or that the real one lacks, and can choose the wrong order."], "caution": "The crystal's structure or ground state is in some doubt; see the notes after the results.", "structure": {"cell": {"a": 7.169, "b": 4.5, "c": 7.495}, "sites": [["U", "4c", 0.0065, 0.25, 0.2184], ["Pd", "4c", 0.2931, 0.25, 0.9224], ["Ge", "4c", 0.2094, 0.25, 0.5881]], "relaxed_in": "r²SCAN", "starting_structure": "a calculated one from the Materials Project"}, "values": {"filled_shells": {"U 6d": {"electrons_per_atom": 2.5, "centre_eV": -2.93, "lower_mark_eV": -7.7, "upper_mark_eV": -0.6}, "U 5f": {"electrons_per_atom": 3.0, "centre_eV": -0.64, "lower_mark_eV": -2.2, "upper_mark_eV": -0.2}, "Pd 4d": {"electrons_per_atom": 9.1, "centre_eV": -3.68, "lower_mark_eV": -4.8, "upper_mark_eV": -2.1}, "Ge 4s": {"electrons_per_atom": 1.3, "centre_eV": -8.72, "lower_mark_eV": -9.5, "upper_mark_eV": -4.1}, "Ge 4p": {"electrons_per_atom": 2.8, "centre_eV": -2.67, "lower_mark_eV": -5.0, "upper_mark_eV": -0.6}}, "states_at_the_fermi_level_per_eV_per_atom": 0.63, "mean_states_per_eV_per_atom_in_ranges_from_the_fermi_level": {"−1.5 to 0 eV": 1.13, "−0.3 to 0 eV": 1.03, "0 to 0.3 eV": 0.56, "0 to 1.5 eV": 1.14}, "shares_at_the_fermi_level_percent": {"U 5f": 64, "U 6d": 16, "Ge 4p": 9, "Pd 4d": 8, "Ge 4s": 1, "the rest": 2}, "states_at_the_fermi_level_per_eV_per_atom_of_its_element": {"U 6d": 0.3, "U 5f": 1.2, "Pd 4d": 0.16, "Ge 4s": 0.011, "Ge 4p": 0.18}}, "ground_state": {"method": "r²SCAN", "program": "our DFT code", "energy_above_hull_meV_per_atom": 0, "magnetic_order": "antiferromagnetic"}, "notes_on_the_results": {"notes": ["Within 1.5 eV of the Fermi level the density of states, per eV and atom and averaged over about 0.1 eV, is highest (2.13) at the upper end of that range. Within 1.5 eV of the Fermi level it is lowest (0.53) at +0.35 eV.", "The remaining notes are on the crystal's structure and ground state.", "The ground state's moments on uranium are the spins alone, without the orbital moments that spin–orbit coupling brings. The real moments on uranium, and their order, may be quite different, and in many such metals they vanish."]}, "run_times": {"this_property": ["Our DFT code, r²SCAN single point with density of states (12 atoms, 200 k-points, 1,215-point k-mesh for the density of states, spin-polarised): 3.5 min on 16 vCPUs (AMD EPYC)."]}}